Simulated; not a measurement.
{"material": "amorphous Hf₉₄Si₆ oxynitride with 40% N", "family": "amorphous high-κ oxides", "design": {"base": "Hf", "second": "Si", "second_percent": 6, "third": null, "third_percent": 0, "fourth": null, "fourth_percent": 0, "nitrogen": 40}, "nominal_atomic_percent": {"Hf": 35.25, "N": 25.0, "O": 37.5, "Si": 2.25}, "method": "One cell of this glass, which learned potentials quenched from the melt and DFT then relaxed. One cell's values scatter about the glass's. Springs kept the hot anions from pairing. So fast a quench leaves more disorder than a real glass has, and the composition may really crystallise or unmix. VASP then calculated the cells in r²SCAN+rVV10 at one k-point, without spin. A cell counts as relaxed if no force is over 0.15 eV/Å. A learned potential proposes how the ions follow a strain or a field, and directions in which it slides are pinned. That can leave one cell's modulus a fifth too high. The moduli are Voigt's averages, an upper bound. Neighbours are counted within 1.32 times the cation's usual distance to its three nearest anions, and their means are over the cations. The mean bond length averages each kind of bond's median. The formation energy is from the elements' crystals and molecules, whose runs had their own cutoff and k-meshes, with no correction. The electrons' responses are plain r²SCAN's. The spectrum is of independent electrons on a finer mesh, with the empty bands raised by HSE06's shift. Tauc's line is fitted where α is 30,000 to 200,000 per cm, and no gap is given where it ends well below the cells' lowest transitions. The index is at 633 nm, from ε∞ in a finite field, with that spectrum's dispersion.", "check_against_measurements": {"summary": "Against measurements on dense films and bulk glasses of oxides and oxynitrides, this method's mean error, and its root-mean-square error in a change, were: density 1% low and 5% (45 cases); Young's modulus 18% low and 21% (29 cases); index 1% high and 3% (34 cases); dielectric constant κ 3% low and 37% (76 cases); Tauc gap 13% low and 23% (31 cases, and 1 with no value). Over amorphous materials of all sorts, they were 1% high and 2% for 50 bond lengths, and 1% high and 13% for 53 coordination numbers. No formation energy or thermal conductivity was compared.", "properties": {"density": {"bar": "met", "least_change_taken_as_resolved": "12%"}, "Young's modulus": {"bar": "missed, with an error in a change of 21% (23% among films), against a bar of 11% and 64% for predicting no change", "least_change_taken_as_resolved": "26%"}, "refractive index": {"bar": "missed, with an error in a change of 4.1% among films, against a bar of 3.5% and 19% for predicting no change", "least_change_taken_as_resolved": "7%"}, "dielectric constant κ": {"bar": "missed, with an error in a change of 37% (45% among films), against a bar of 15% and 90% for predicting no change", "least_change_taken_as_resolved": "57%"}, "Tauc gap": {"bar": "missed, with an error in a change of 23%, against a bar of 9% and 39% for predicting no change", "least_change_taken_as_resolved": "26%"}, "mean bond length": {"bar": "missed, with an error in a change of 2.7% among films, against a bar of 2% and 22% for predicting no change", "least_change_taken_as_resolved": "4%"}, "mean coordination number": {"bar": "missed, with an error in a change of 13% (15% among films), against a bar of 10% and 69% for predicting no change", "least_change_taken_as_resolved": "17%"}}}, "atoms_in_the_cell": {"Hf": 34, "N": 24, "O": 36, "Si": 2}, "density_g_per_cm3": 9.41, "youngs_modulus_gpa": 170.532, "mean_coordination": 5.75, "mean_bond_length_angstrom": 2.108, "formation_energy_ev_per_atom": -2.858, "static_dielectric_constant": 19.782, "refractive_index": 2.335, "tauc_gap_ev": 3.6, "bulk_modulus_gpa": 149.087, "shear_modulus_gpa": 65.121, "electronic_dielectric_constant": 5.172, "hse06_gap_between_levels_at_gamma_ev": 3.802, "failures": [], "structure_from_the_learned_potential": {"cubic_cell_side_angstrom": 10.748, "positions_angstrom": {"Hf": [[5.478, 4.136, 8.963], [8.456, 5.463, 4.174], [7.98, 8.833, 4.495], [1.43, 3.671, 10.232], [1.02, 8.414, 7.662], [6.024, 6.0, 6.281], [10.136, 7.401, 0.005], [2.173, 8.333, 4.121], [8.604, 10.231, 7.688], [7.357, 7.869, 1.562], [1.632, 5.607, 1.922], [6.9, 4.855, 0.964], [2.501, 5.339, 7.735], [9.983, 3.408, 1.985], [8.554, 2.219, 9.965], [7.859, 3.139, 6.546], [9.795, 5.085, 7.789], [0.015, 9.764, 2.244], [1.947, 1.521, 2.43], [5.929, 9.846, 9.711], [3.414, 0.877, 8.771], [7.331, 6.78, 9.109], [5.396, 1.81, 0.59], [3.931, 6.561, 10.219], [4.859, 10.318, 3.049], [4.123, 8.346, 6.995], [4.37, 6.366, 3.406], [5.724, 0.531, 6.418], [3.701, 3.242, 5.538], [6.268, 3.113, 3.484], [0.639, 0.139, 9.846], [7.852, 0.183, 1.742], [0.798, 5.455, 5.11], [2.056, 0.326, 5.565]], "N": [[8.998, 9.198, 1.087], [6.724, 9.324, 3.016], [8.725, 7.365, 3.183], [8.245, 6.429, 0.338], [2.969, 7.354, 8.406], [5.752, 5.753, 10.139], [1.587, 10.303, 3.657], [8.021, 4.029, 2.65], [0.607, 7.779, 1.948], [6.294, 1.237, 2.618], [7.261, 5.022, 7.848], [6.909, 3.29, 10.346], [2.315, 9.009, 6.054], [9.572, 4.742, 5.786], [3.267, 4.732, 9.588], [2.316, 6.203, 3.799], [0.905, 0.292, 1.087], [1.81, 1.818, 9.624], [10.491, 5.328, 3.112], [4.553, 7.123, 5.359], [4.904, 10.124, 7.893], [1.492, 3.508, 1.64], [6.993, 0.559, 10.664], [2.078, 4.24, 6.01]], "O": [[10.021, 9.158, 6.941], [9.319, 10.544, 3.74], [0.192, 7.583, 4.579], [5.811, 8.252, 0.111], [5.811, 2.372, 5.534], [7.544, 7.062, 5.419], [7.661, 8.956, 8.827], [9.135, 3.164, 8.132], [2.688, 1.914, 4.357], [4.596, 4.353, 4.073], [7.333, 10.02, 6.036], [1.853, 10.312, 8.235], [9.427, 6.787, 8.798], [3.899, 8.489, 2.987], [10.67, 2.061, 3.408], [7.33, 1.352, 7.588], [8.573, 1.976, 5.055], [4.73, 2.311, 9.344], [10.035, 3.512, 10.679], [9.583, 0.571, 9.114], [4.318, 0.071, 10.448], [0.129, 0.86, 5.776], [9.063, 1.681, 1.257], [0.803, 4.447, 8.475], [0.389, 8.77, 9.628], [6.952, 4.469, 5.127], [5.788, 7.347, 7.815], [3.474, 6.268, 1.382], [5.368, 3.598, 1.716], [0.732, 5.889, 0.098], [6.202, 6.297, 2.412], [4.557, 4.574, 7.094], [4.576, 10.482, 4.96], [3.546, 1.49, 6.773], [0.777, 6.461, 6.949], [3.808, 1.026, 1.956]], "Si": [[9.88, 1.19, 4.548], [10.358, 7.07, 3.12]]}}, "structure_relaxed_by_dft": {"cubic_cell_side_angstrom": 10.748, "positions_angstrom": {"Hf": [[5.447, 4.13, 8.971], [8.437, 5.476, 4.148], [7.98, 8.835, 4.507], [1.42, 3.675, 10.227], [1.012, 8.416, 7.651], [6.022, 5.99, 6.285], [10.135, 7.41, 0.002], [2.17, 8.329, 4.118], [8.587, 10.241, 7.689], [7.359, 7.869, 1.564], [1.651, 5.606, 1.922], [6.906, 4.84, 0.958], [2.498, 5.352, 7.734], [9.988, 3.399, 1.983], [8.555, 2.228, 9.947], [7.878, 3.153, 6.53], [9.788, 5.099, 7.791], [0.028, 9.768, 2.254], [1.959, 1.519, 2.435], [5.913, 9.825, 9.712], [3.406, 0.868, 8.779], [7.327, 6.786, 9.103], [5.391, 1.802, 0.591], [3.947, 6.59, 10.232], [4.853, 10.304, 3.055], [4.131, 8.367, 6.976], [4.383, 6.361, 3.414], [5.727, 0.548, 6.415], [3.705, 3.24, 5.533], [6.279, 3.097, 3.483], [0.627, 0.129, 9.848], [7.861, 0.182, 1.723], [0.782, 5.434, 5.115], [2.055, 0.335, 5.599]], "N": [[9.009, 9.186, 1.066], [6.735, 9.329, 3.012], [8.744, 7.394, 3.175], [8.248, 6.423, 0.338], [2.966, 7.368, 8.395], [5.759, 5.742, 10.139], [1.592, 10.314, 3.672], [8.025, 4.011, 2.647], [0.638, 7.789, 1.966], [6.303, 1.224, 2.616], [7.288, 5.043, 7.846], [6.894, 3.276, 10.339], [2.305, 9.009, 6.05], [9.554, 4.732, 5.783], [3.277, 4.751, 9.588], [2.325, 6.192, 3.802], [0.924, 0.285, 1.085], [1.791, 1.814, 9.629], [10.481, 5.335, 3.108], [4.562, 7.125, 5.364], [4.91, 10.133, 7.894], [1.479, 3.507, 1.647], [6.979, 0.552, 10.659], [2.073, 4.235, 6.022]], "O": [[10.001, 9.162, 6.936], [9.333, 10.528, 3.75], [0.199, 7.571, 4.592], [5.792, 8.216, 0.108], [5.812, 2.386, 5.538], [7.531, 7.057, 5.403], [7.651, 8.959, 8.829], [9.134, 3.177, 8.137], [2.685, 1.914, 4.367], [4.605, 4.36, 4.08], [7.324, 10.028, 6.033], [1.832, 10.342, 8.191], [9.43, 6.81, 8.803], [3.914, 8.478, 2.997], [10.672, 2.044, 3.397], [7.338, 1.362, 7.586], [8.56, 1.975, 5.034], [4.682, 2.319, 9.382], [10.03, 3.522, 10.678], [9.567, 0.565, 9.124], [4.307, 0.053, 10.452], [0.125, 0.869, 5.785], [9.07, 1.68, 1.242], [0.8, 4.467, 8.486], [0.421, 8.769, 9.625], [6.954, 4.473, 5.121], [5.772, 7.346, 7.824], [3.503, 6.26, 1.392], [5.371, 3.591, 1.725], [0.746, 5.899, 0.101], [6.244, 6.281, 2.452], [4.551, 4.572, 7.095], [4.573, 10.466, 4.971], [3.573, 1.498, 6.787], [0.778, 6.458, 6.938], [3.821, 1.023, 1.968]], "Si": [[9.88, 1.184, 4.547], [10.371, 7.075, 3.121]]}}, "run_times": ["melt and quench on the learned potential PET-MAD-S 1.6 (with VASP's single points, to correct its pressure), 6 runs (96 to 104 atoms): 7,965 to 9,287 s each on 4 vCPUs (AMD EPYC).", "r²SCAN+rVV10 relaxation in VASP, 6 runs (96 to 104 atoms): 227 to 856 s each on 16 vCPUs (AMD EPYC, Intel Xeon).", "r²SCAN response to a field in VASP, 4 runs (96 to 104 atoms): 726 to 1,802 s each on 16 vCPUs (AMD EPYC, Intel Xeon).", "r²SCAN+rVV10 force constants in VASP, 4 runs (96 to 104 atoms): 558 to 687 s each on 16 vCPUs (AMD EPYC, Intel Xeon).", "r²SCAN+rVV10 elastic constants in VASP, 6 runs (96 to 104 atoms): 797 to 1,229 s each on 16 vCPUs (AMD EPYC, Intel Xeon).", "HSE06 levels in VASP, 4 runs (96 to 104 atoms): 171 to 343 s each on 16 vCPUs (AMD EPYC, Intel Xeon).", "r²SCAN optical spectrum in VASP, 4 runs (96 to 104 atoms): 535 to 901 s each on 16 vCPUs (AMD EPYC, Intel Xeon)."]}